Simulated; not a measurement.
{"formula": "C7H6ClNO3S", "space_group": "P2_1/c", "property": "orbital make-up of the electronic states", "method": {"name": "r²SCAN+rVV10, with Löwdin's projections of the states", "program": "our DFT code", "known_error": "In our tests on 61 crystals, our DFT code and VASP agreed within 0.05 eV on a centre and 1 point on a share nine times in ten, but another choice of orbitals often changes a share by 10 to 60% of itself, and typically moves a centre by 0.1 eV, or by 0.3 for an early metal's d and 0.7 for a metal's p."}, "notes": ["Our DFT code projects the states on free atoms' orbitals, made orthogonal by Löwdin's method, and our own script averages over energy, so counts and shares are approximate.", "A shell's centre is the mean energy of the middle 80% of its filled states, over all its element's atoms, and its marks are the means around their 10% and 90% points. Its count includes its share of the bonds, so a formally empty shell has one too.", "Energies are from the valence-band top, and states are counted down to −12 eV. A shell may have gaps between its marks, so its centre is a mean and needn't be a level. Weight in a distant band can pull a mark far out, and the centre too.", "The shares of the highest filled and the lowest empty state are means over any states that are degenerate with them. Those within 0.3 eV can differ, since a flatter band nearby can outweigh that state.", "The rest of the states lies in shells that aren't named, such as most elements' outer s, or in no orbital, as between the atoms."], "caution": "Some of these results are doubtful; see the notes after them.", "structure": {"cell": {"a": 12.009, "b": 5.458, "c": 14.33, "beta": 116.82}, "sites": [["C", "4e", 0.0503, 0.1176, 0.3738], ["C", "4e", 0.2657, 0.2608, 0.2817], ["C", "4e", 0.2696, 0.1583, 0.3717], ["C", "4e", 0.3273, 0.3514, 0.731], ["C", "4e", 0.3399, 0.5545, 0.9114], ["C", "4e", 0.3959, 0.5646, 0.771], ["C", "4e", 0.4033, 0.6662, 0.8622], ["H", "4e", 0.0156, 0.1165, 0.2891], ["H", "4e", 0.0766, 0.5641, 0.9079], ["H", "4e", 0.2136, 0.0712, 0.7516], ["H", "4e", 0.3206, 0.2282, 0.1595], ["H", "4e", 0.4422, 0.6518, 0.7302], ["H", "4e", 0.4561, 0.6687, 0.3958], ["O", "4e", 0.1427, 0.555, 0.368], ["O", "4e", 0.2894, 0.5706, 0.0478], ["O", "4e", 0.4158, 0.6543, 0.542], ["N", "4e", 0.3488, 0.6655, 0.0063], ["S", "4e", 0.1853, 0.1758, 0.9299], ["Cl", "4e", 0.0679, 0.7401, 0.098]], "relaxed_in": "r²SCAN+rVV10", "starting_structure": "a measured one from the Crystallography Open Database"}, "values": {"filled_shells": {"C 2p": {"electrons_per_atom": 2.8, "centre_eV": -4.87, "lower_mark_eV": -9.2, "upper_mark_eV": -1.4}, "H 1s": {"electrons_per_atom": 0.7, "centre_eV": -5.89, "lower_mark_eV": -10.1, "upper_mark_eV": -3.0}, "O 2p": {"electrons_per_atom": 4.5, "centre_eV": -3.52, "lower_mark_eV": -8.4, "upper_mark_eV": -1.1}, "N 2p": {"electrons_per_atom": 1.8, "centre_eV": -8.26, "lower_mark_eV": -8.8, "upper_mark_eV": -6.6}, "S 3p": {"electrons_per_atom": 2.7, "centre_eV": -4.88, "lower_mark_eV": -8.2, "upper_mark_eV": -0.7}, "Cl 3p": {"electrons_per_atom": 5.1, "centre_eV": -2.62, "lower_mark_eV": -5.8, "upper_mark_eV": -1.3}}, "shares_within_0.3_eV_of_the_valence_band_top_percent": {"O 2p": 47, "S 3p": 19, "C 2p": 19, "Cl 3p": 4, "H 1s": 2, "the rest": 10}, "shares_within_0.3_eV_of_the_conduction_band_bottom_percent": {"O 2p": 40, "C 2p": 30, "N 2p": 25, "S 3p": 1, "Cl 3p": 1, "the rest": 4}, "shares_of_the_highest_filled_state_percent": {"O 2p": 47, "C 2p": 19, "S 3p": 18, "Cl 3p": 5, "H 1s": 1, "the rest": 9}, "shares_of_the_lowest_empty_state_percent": {"O 2p": 42, "C 2p": 28, "N 2p": 25, "Cl 3p": 1, "the rest": 4}}, "ground_state": {"method": "r²SCAN+rVV10", "program": "our DFT code", "energy_above_hull_meV_per_atom": 473, "magnetic_order": "none"}, "notes_on_the_results": {"notes": ["What a shell has below the lowest energy that is counted, as in the 2s bands of N, O and F, is left out, so its count can be short. That limit may run through a band here, so the marks and centres of H 1s may depend on it.", "The remaining notes are on the crystal's structure and ground state.", "In our tests on crystals of molecules, so narrow a gap in r²SCAN+rVV10 was typically 25 to 40% narrower than HSE06's, which may itself be too narrow."]}, "run_times": {"this_property": ["Our DFT code, r²SCAN+rVV10 single point with density of states (76 atoms, 45 k-points, 250-point k-mesh for the density of states): 5.8 min on 16 vCPUs (Intel Xeon)."]}}